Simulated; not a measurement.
{"title": "Diffusion of Pd through Ta, as an interstitial", "series": ["Guests in Ta, between the sites", "Pd in elemental metals, between the sites"], "method": "Plane-wave PAW DFT in our DFT code, in a neutral periodic cell of the ideal crystal, of fixed size, at 0 K, with no zero-point energy or spin–orbit coupling. The learned potential PET-OMat-S 1.0 proposed starting structures, and gives none of the values. r²SCAN relaxed them with quicker settings: a 2×2×2 k-mesh, a smearing of 0.2 eV, coarser grids, larger cores for a host's late metals, and plane waves that fade out around 390 eV. r²SCAN's energies are single points at those structures, on a 5×5×5 mesh (interpolated from a coarser one) with that cutoff at 390 eV and a search for lower electronic and magnetic states, and are extrapolated from a smearing of 0.1 eV to none. PBEsol, RPBE and optB86b-vdW gave single points on the coarse mesh, with spin only where r²SCAN has moments and with those structures stretched to each one's own lattice, and take r²SCAN's correction for the mesh. Tantalum has 13 valence electrons.", "search": "The potential found 2 forms and tried 23 paths between them. r²SCAN then made 8 relaxations, screened the saddles that could matter by single points, and made 3 climbing-image elastic bands, from bent starts. No saddle's vibrations were calculated. The search lets the guest push out a host atom that stays near, but adds no other defect to the ideal crystal. This is diffusion through the perfect lattice, while in a real film grain boundaries are often much faster.", "definitions": "The migration barrier is the highest saddle of the lowest path found on which the guest can travel without end, over the defect's lowest form. The highest saddle over the guest's own element is the solution energy plus the barrier. The guest comes from face-centred cubic Pd. A relaxation volume is by how much the defect would swell a free crystal, and directions are on the conventional cell's three axes.", "known_errors": "Against measurements, the main method's activation energies, by the lower of both routes, were 24% off on average (0.28 eV, and at worst 56% too low, for Ni in Zr) for 5 fast diffusers in Ti and Zr. Differences between guests in one host were off by 0.26 eV, which is 26% of their mean size, and 6 of the 6 over 0.3 eV had the right sign. That misses our mark for the values. The barrier wasn't checked apart from the other terms. In tests, a final mesh 1.6 times as dense moved 9 barriers by 0.01 eV on average (0.4% of their size, and 0.03 eV at most), and 21 vacancies' formation energies by 0.03 eV on average (1.4% of their size, and 0.13 eV at most). Cells of twice the size moved 14 barriers by 0.09 eV on average (3.0% of their size, and 0.39 eV at most), and 12 vacancies' formation energies by 0.07 eV on average (2.3% of their size, and 0.29 eV at most). VASP in our DFT code's place moved 7 barriers by 0.01 eV on average (0.3% of their size, and 0.02 eV at most), and 4 vacancies' formation energies by 0.01 eV on average (0.3% of their size, and 0.02 eV at most). The search can miss a lower path or form. Of 53 routes that a test searched again, twice as hard and with other potentials, 4 ended with a saddle or a resting form over 0.1 eV lower, and 2 with one that much higher, by up to 23% of the barrier. ", "host": {"name": "Ta", "structure": "body-centred cubic", "space_group": "Im-3m (229)", "r²SCAN lattice constants, Å": [3.305, 3.305, 3.305], "r²SCAN bulk modulus, GPa": 201, "supercell": "108 sites, at least 14.02 Å from their images"}, "values": {"migration barrier, eV": {"r²SCAN": 0.14, "PBEsol": 0.16, "RPBE": 0.14, "optB86b-vdW": 0.15}, "solution energy, eV": {"r²SCAN": 3.26, "PBEsol": 3.6, "RPBE": 3.27, "optB86b-vdW": 3.53}, "highest saddle over the guest's own element, eV": {"r²SCAN": 3.41, "PBEsol": 3.75, "RPBE": 3.41, "optB86b-vdW": 3.68}, "highest saddle over the guest on a host's site, eV": {"r²SCAN": 4.19, "PBEsol": 4.51, "RPBE": 4.14, "optB86b-vdW": 4.4}, "directions": "That barrier is for travel in all three dimensions.", "agreement": "r²SCAN, PBEsol, RPBE and optB86b-vdW put the migration barrier from 0.14 to 0.16 eV, a spread of 14% of r²SCAN's value."}, "rates": {"about": "Each is log₁₀ of a rate in s⁻¹, as ν exp(−E/kT) with that functional's energy. ν is 2.3 THz, the frequency in a sine-shaped well of the limiting hop's r²SCAN height, length and mass. That leaves out the entropy and the number of equivalent hops, which can add two or more decades, and an error of 0.1 eV is 0.75 decades at 400 °C. Where the barrier is under a few kT, this law doesn't hold.", "one interstitial's passages over the highest saddle": {"100 °C": {"r²SCAN": 10.4, "PBEsol": 10.2, "RPBE": 10.4, "optB86b-vdW": 10.4}, "400 °C": {"r²SCAN": 11.3, "PBEsol": 11.2, "RPBE": 11.3, "optB86b-vdW": 11.3}, "800 °C": {"r²SCAN": 11.7, "PBEsol": 11.6, "RPBE": 11.7, "optB86b-vdW": 11.7}}}, "the lowest form, in r²SCAN": {"form": "The guest lies off the sites, 1.29 Å from the nearest. Empty or shared site: Ta (1.3 Å from the guest). An atom of Ta lies off the sites, 2.33 Å from the guest.", "guest's nearest atoms' distances, Å": {"Ta": [2.33, 2.45, 2.45, 2.69, 2.69]}, "guest's Bader charge, e": -1.48, "guest's Bader volume, Å³": 18.9, "guest's moment, μB": 0.0, "relaxation volume, Å³": 23.8, "atoms around the guest (x y z from it, Å)": "Ta 1.63 0.00 -1.66; Ta -0.96 2.05 0.95; Ta -0.96 -2.05 0.95; Ta 0.88 0.00 2.54; Ta -2.53 0.00 -0.90; Ta 2.54 1.62 0.71; Ta 2.54 -1.62 0.71; Ta -0.72 1.62 -2.56; Ta -0.72 -1.62 -2.56; Ta -2.41 0.00 2.39"}, "the highest saddle, in r²SCAN": {"on a hop in which": "the guest moves 1.05 Å", "guest's nearest atoms' distances, Å": {"Ta": [2.36, 2.36, 2.59, 2.59, 2.82, 2.82]}, "guest's Bader charge, e": -1.5, "guest's Bader volume, Å³": 19.0, "guest's moment, μB": 0.0, "relaxation volume, Å³": 24.0, "atoms around the guest (x y z from it, Å)": "Ta -1.30 -0.82 -1.79; Ta 1.30 1.79 0.82; Ta 0.86 -2.38 0.53; Ta -0.86 -0.53 2.38; Ta -2.53 1.15 0.49; Ta 2.53 -0.49 -1.15; Ta -0.81 2.82 -1.14; Ta 0.81 1.14 -2.82; Ta -2.45 -2.12 0.50; Ta 2.45 -0.50 2.12"}, "path": {"about": "Energies here are r²SCAN's with the quicker settings, over form A, which is the lowest with the final ones. These hops can be repeated without end, and each round advances the guest by 0.95 Å along [1 1 1] on average.", "forms": {"A": {"energy, eV": 0.0, "form": "The guest lies off the sites, 1.29 Å from the nearest. Empty or shared site: Ta (1.3 Å from the guest). An atom of Ta lies off the sites, 2.33 Å from the guest."}}, "hops": [{"from": "A", "to": "A", "in which": "the guest moves 1.05 Å", "top, eV": 0.13}]}, "run_times": ["r²SCAN relaxation of the perfect supercell, in our DFT code (108 atoms): 93 s on 16 vCPUs (AMD EPYC).", "r²SCAN single points at the full cutoff, on the fine mesh with a search for lower electronic states, and on the coarse mesh, in our DFT code (108 atoms): 811 s on 16 vCPUs (AMD EPYC).", "single points in PBEsol, RPBE, optB86b-vdW, in our DFT code (108 atoms): 147 s on 8 vCPUs (AMD EPYC).", "relaxations of a reference crystal or molecule in each functional, in our DFT code, 4 runs (1 atoms): 5 to 12 s each on 8 vCPUs (AMD EPYC, Intel Xeon).", "a search for forms and paths with the learned potential PET-OMat-S 1.0, which only proposes structures (109 atoms): 288 s on 8 vCPUs (Intel Xeon).", "a stretch of the search for the lowest path, which is many r²SCAN relaxations and elastic bands, in our DFT code (109 atoms): 101 s on one H100.", "r²SCAN single points at the full cutoff, on the fine mesh with a search for lower electronic states, and on the coarse mesh, in our DFT code, 2 runs (109 atoms): 36 to 38 s each on one H100.", "single points in PBEsol, RPBE, optB86b-vdW, in our DFT code (109 atoms): 18 s on one H100."]}